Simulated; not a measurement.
{"formula": "Ba5AgIn4", "space_group": "P4/mmm", "property": "optical response and colour of a metal", "method": {"name": "r²SCAN", "program": "dft", "known_error": "In our tests on 21 metals, its reflectance near 633 nm missed the measured one by 4 percentage points in the median, but by 19 to 28 in copper, TiN and AuAl₂, and in an earlier test by 38 in VN."}, "notes": ["The spectrum is that of independent particles, without local fields or spin–orbit coupling. The free electrons' damping isn't calculated, but taken as 0.1 eV. The transitions between bands are smeared by 0.1 eV, and their lifetimes, which would smooth peaks and dips, are left out.", "A reflectance is a flat surface's at normal incidence, and the colour is that of its mirror reflection in daylight. They and ε are means over polarisations. The film is free-standing and has that mean ε, and the sunlight is AM1.5G. The sphere is far smaller than the wavelength, and a value for a range is a mean over photon energy.", "The lowest plasmon is taken as the first energy at which ε₁ rises through zero with an ε₂ under 2, or under 5 if that zero is sharp. The strongest peak of energy loss can lie far higher. Over 8 eV ε₁ often grazes zero, so the plasmon can be many eV wide, and another zero could have counted. Its energy hasn't been tested against measurement."], "structure": {"cell": {"a": 4.23, "c": 21.139}, "sites": [["Ba", "1a", 0, 0, 0], ["Ba", "2g", 0, 0, 0.2026], ["Ba", "2g", 0, 0, 0.4035], ["Ag", "1d", 0.5, 0.5, 0.5], ["In", "2h", 0.5, 0.5, 0.1045], ["In", "2h", 0.5, 0.5, 0.3018]], "relaxed_in": "r²SCAN", "starting_structure": "a calculated one from the Alexandria database"}, "values": {"unscreened_plasma_energy_of_free_electrons_eV": 3.77, "least_unscreened_plasma_energy_over_polarisations_eV": 3.09, "polarisation_of_plasmon_and_onset": "across c", "lowest_plasmon_eV": 9.09, "interband_onset_eV": null, "reflectance_percent": {"450 nm": 56, "550 nm": 61, "633 nm": 60, "650 nm": 60}, "permittivity_at_633_nm": {"ε1": -6.8, "ε2": 13}, "interband_ε2": {"0.5 eV": 54, "0.75 eV": 35, "1 eV": 25, "1.25 eV": 17, "1.5 eV": 17, "2 eV": 13, "3 eV": 4.7, "5 eV": 3.6}, "plasmonic_quality_−ε1/ε2_at_633_nm": 0.51, "colour_CIELAB": {"L*": 82, "a*": -3, "b*": 3, "C*": 4}, "sunlight_absorbed_by_an_opaque_piece_percent": 38, "daylight_through_a_10_nm_film_percent": 35, "width_of_hyperbolic_range_eV": 0.0, "absorption_of_a_small_sphere_in_water_um2_per_um3": {"400 to 700 nm": 33, "700 to 1350 nm": 7.3}, "mean_interband_ε2_from_800_to_2500_nm": 27}, "ground_state": {"method": "r²SCAN", "program": "dft", "energy_above_hull_meV_per_atom": 59, "magnetic_order": "none"}, "notes_on_the_results": {"notes": ["The free electrons' plasma energy is 3.77 eV (4.1 across c and 3.1 along c). The plasmon is given for light polarised across c, where the crystal conducts best. With the transitions between bands, the lowest plasmon lies at 9.09 eV, where that polarisation's ε₁ rises through zero and ε₂, with the free electrons' part, is 0.62.", "Up to 8 eV, the mean ε₂ of the transitions between bands has local peaks of 5.1 at 4.4 eV and 2.5 at 6.6 eV. For light polarised across c, the ε₂ of the transitions between bands is already over 1 at 0.3 eV, the lowest energy that is looked at, so no onset is given. A clear window, in which it stays under 1 just above the plasmon, is looked for only where the plasmon lies under 5 eV.", "At 633 nm, depending on the polarisation, it reflects 57% across c and 64% along c, a contrast of 7 points.", "Between 0.5 and 5 eV, a small sphere of it in water absorbs with its most prominent peak at 3.88 eV, where its cross-section for each volume is 81 μm² per μm³ and ε is −1.4 + 4.0i. By 5 eV that cross-section has risen further, to 118. The sphere's plasmon needs ε₁ near −3.5 and a small ε₂.", "From 4.13 eV to 4.33 eV, ε₁ is negative for one polarisation and positive for another. But to count as hyperbolic it has to be larger in size than ε₂ in both, and no such range is 0.05 eV wide. Within that stretch it comes nearest at 4.24 eV, where ε is −0.34 + 5.0i across c and 0.28 + 4.4i along c."]}, "run_times": {"this_property": ["r²SCAN single point with independent-particle optics (10 atoms, 162 k-points, 189 bands, k·p interpolation between the k-points): 2.5 min on 4 vCPUs (AMD EPYC)."]}}